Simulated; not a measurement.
{"material": "amorphous Sb₂₁Si₁₈S₆₁", "nominal_atomic_percent": {"S": 61.0, "Sb": 21.0, "Si": 18.0}, "how_its_cells_were_made": "A learned potential (a NEP) cooled 6 melts of about 100 atoms (starting temperature 1200 K) at 0.7 K/ps, under 0.3 GPa, and another, PET-MAD, annealed them. VASP, in r²SCAN+rVV10 without spin, then relaxed each glass's atoms and volume at 0 K. The melts were cooled under a load, which was chosen to bring six trial glasses near their measured densities. So fast a quench leaves more disorder than a real glass has, and the composition may really crystallise or unmix.", "cell": "Number 5 of 6. One cell's values scatter about the glass's.", "atoms_in_the_cell": {"S": 60, "Sb": 20, "Si": 18}, "structure": {"method": "A learned potential's quench, last relaxed in r²SCAN+rVV10 by our DFT code.", "cubic_cell_side_angstrom": 14.134, "positions_angstrom": {"S": [[9.13, 6.48, 12.57], [10.7, 11.45, 6.65], [12.4, 5.68, 11.77], [11.63, 5.52, 6.46], [5.23, 0.23, 7.78], [7.31, 13.27, 10.39], [3.75, 5.14, 10.82], [1.27, 3.55, 12.42], [12.6, 4.8, 3.01], [9.85, 2.59, 4.41], [6.29, 9.72, 3.64], [7.87, 7.29, 1.27], [4.97, 9.03, 7.54], [4.83, 11.6, 13.25], [9.53, 4.03, 10.37], [2.66, 0.72, 5.18], [6.83, 4.21, 3.43], [6.76, 6.21, 9.23], [11.03, 8.0, 3.89], [8.97, 12.71, 3.37], [6.02, 2.44, 10.32], [3.41, 7.74, 4.81], [0.97, 13.14, 3.05], [0.46, 12.14, 6.46], [11.82, 9.15, 12.49], [0.88, 9.62, 3.76], [5.57, 3.6, 6.79], [7.26, 11.55, 6.29], [8.39, 8.39, 6.6], [2.02, 2.31, 1.93], [3.84, 5.38, 0.19], [13.06, 8.98, 6.93], [3.56, 11.61, 5.08], [8.24, 1.53, 7.89], [4.17, 14.03, 1.98], [7.28, 10.04, 9.51], [10.92, 0.11, 0.84], [1.71, 10.71, 12.38], [4.64, 2.26, 13.53], [3.32, 8.77, 1.33], [4.0, 11.59, 9.78], [4.48, 8.72, 11.2], [13.64, 2.55, 6.15], [9.9, 12.12, 12.35], [12.01, 13.71, 4.21], [1.26, 6.45, 2.29], [7.6, 1.36, 1.76], [10.4, 3.38, 0.73], [6.75, 0.92, 4.75], [2.03, 0.01, 13.35], [12.58, 0.45, 11.77], [11.95, 11.29, 1.72], [10.58, 7.36, 9.5], [11.7, 0.42, 8.31], [1.46, 7.03, 12.88], [8.31, 1.36, 12.86], [12.92, 11.71, 10.06], [12.99, 3.61, 9.14], [0.68, 0.57, 9.06], [0.78, 5.78, 7.07]], "Sb": [[2.66, 11.91, 0.24], [9.92, 13.56, 5.53], [6.08, 7.41, 3.01], [9.51, 0.08, 11.12], [9.16, 9.4, 1.06], [4.19, 1.08, 11.43], [13.32, 7.02, 5.43], [7.64, 4.78, 7.41], [12.74, 7.8, 10.56], [11.73, 8.19, 1.48], [12.63, 10.84, 5.31], [7.9, 6.04, 4.81], [2.22, 9.71, 5.92], [9.36, 9.04, 12.27], [11.77, 2.59, 2.65], [7.32, 4.85, 11.18], [2.4, 3.12, 10.27], [10.38, 5.93, 2.56], [8.53, 10.08, 4.69], [12.37, 12.14, 12.49]], "Si": [[10.94, 12.86, 2.52], [2.43, 0.56, 3.08], [1.84, 12.85, 5.0], [7.02, 9.77, 7.42], [6.75, 0.75, 9.2], [5.17, 9.82, 9.51], [2.47, 6.95, 0.61], [2.6, 5.21, 12.58], [13.3, 4.45, 7.19], [2.24, 8.15, 3.12], [3.23, 1.19, 0.53], [10.44, 5.84, 11.0], [3.7, 10.67, 11.7], [13.31, 1.8, 8.08], [7.88, 2.41, 3.61], [9.33, 1.54, 0.57], [6.41, 1.67, 6.69], [13.02, 13.79, 9.84]]}}, "density": {"method": "The volume that VASP's r²SCAN+rVV10 gave after the learned potential's quench.", "known_error": "It was about 4% under the measured density in 32 chalcogenide glasses and films.", "g_per_cm3": 2.86}, "thermal_conductivity": {"method": "Calculated by the harmonic theory of Allen and Feldman, in r²SCAN+rVV10 without spin, by our plane-wave PAW DFT code. That relaxed the cell's atoms again at its volume, to 0.003 eV/Å, and found its force constants by perturbation theory, at 300 eV and Γ. They were interpolated to 4×4×4 wavevectors, with the long-ranged forces of the Born charges. A mode's diffusivity sums its couplings to the others by the heat flux, and we gave that sum's delta function a Gaussian's standard deviation of 0.65 meV, which is four spacings of the lower half of the modes. The modes have Bose–Einstein statistics, and the structure is frozen at every temperature. Anharmonicity, the long free paths of sound waves, any electrons' heat and a film's interfaces are left out.", "known_error": "It usually reads low, and it failed its check on changes. For about 35 chalcogenide glasses and films at room temperature, it gave a median of about 0.75 of the measured value, and 0.6 to 1.15 for eight in ten. Most bulk selenides read about 0.7, as did Ge₂Sb₂Te₅, the best-measured film, while one laboratory's films and two Te-rich glasses mostly read high. It followed the changes among bulk Ge–Ga–Se glasses, but among like tellurides it did worse than assuming none. Other temperatures are unchecked, and many such glasses soften or crystallise below 600 K.", "at_300_k_w_per_m_k": 0.146, "along_x_y_and_z_at_300_k_w_per_m_k": [0.092, 0.182, 0.165], "by_temperature_w_per_m_k": {"100 K": 0.116, "150 K": 0.13, "200 K": 0.138, "250 K": 0.143, "300 K": 0.146, "400 K": 0.15, "500 K": 0.153, "600 K": 0.154}}, "dielectric_response": {"method": "Perturbation theory in r²SCAN+rVV10 by our DFT code, on one shifted k-point, with the ions' part from the harmonic modes at Γ. One soft mode can dominate that part in a cell.", "known_error": "These weren't checked against measurements, and defect levels in a quenched cell's gap can inflate them. In 99 chalcogenide cells the electronic constant was a median 6% above that of a method in VASP, and the static one 9%.", "electronic_dielectric_constant": 5.18, "static_dielectric_constant": 10.7, "mean_born_charges_e": {"S": -1.5, "Sb": 2.33, "Si": 2.43}}, "run_times": ["r²SCAN+rVV10 relaxation, perturbation theory with a field and Allen–Feldman sums in our DFT code (98 atoms): 615 s on 16 vCPUs (AMD EPYC)."]}